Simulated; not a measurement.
{"formula": "InPF6", "space_group": "R-3m", "property": "orbital make-up of the electronic states", "method": {"name": "r²SCAN, with Löwdin's projections of the states", "program": "our DFT code", "known_error": "In our tests on 61 crystals, our DFT code and VASP agreed within 0.05 eV on a centre and 1 point on a share nine times in ten, but another choice of orbitals often changes a share by 10 to 60% of itself, and typically moves a centre by 0.1 eV, or by 0.3 for an early metal's d and 0.7 for a metal's p."}, "notes": ["Our DFT code projects the states on free atoms' orbitals, made orthogonal by Löwdin's method, and our own script averages over energy, so counts and shares are approximate.", "A shell's centre is the mean energy of the middle 80% of its filled states, over all its element's atoms, and its marks are the means around their 10% and 90% points. Its count includes its share of the bonds, so a formally empty shell has one too.", "What a shell has below the lowest energy that is counted, as in the 2s bands of N, O and F, is left out, so its count can be short.", "Energies are from the valence-band top, and states are counted down to −12 eV, or −17 for In 5s. A shell may have gaps between its marks, so its centre is a mean and needn't be a level. Weight in a distant band can pull a mark far out, and the centre too.", "The shares of the highest filled and the lowest empty state are means over any states that are degenerate with them. Those within 0.3 eV can differ, since a flatter band nearby can outweigh that state.", "The rest of the states lies in shells that aren't named, such as most elements' outer s, or in no orbital, as between the atoms.", "These states are calculated without spin–orbit coupling, which would split In 5p.", "The remaining notes are on the crystal's structure and ground state.", "The gap of a halide in r²SCAN is typically 25 to 35% too narrow, by our tests."], "structure": {"cell": {"a": 5.368, "c": 14.434}, "sites": [["In", "3a", 0, 0, 0], ["P", "3b", 0, 0, 0.5], ["F", "18h", 0.1422, 0.8578, 0.4353]], "relaxed_in": "r²SCAN", "starting_structure": "a calculated one, made by putting other elements into a structure from the Materials Project or the Crystallography Open Database and relaxing it with the learned potential PET-OMat"}, "values": {"filled_shells": {"In 5s": {"electrons_per_atom": 2.0, "centre_eV": -0.45, "lower_mark_eV": -3.4, "upper_mark_eV": -0.1}, "In 5p": {"electrons_per_atom": 0.3, "centre_eV": -4.61, "lower_mark_eV": -8.0, "upper_mark_eV": -3.1}, "P 3p": {"electrons_per_atom": 0.8, "centre_eV": -7.42, "lower_mark_eV": -7.5, "upper_mark_eV": -7.2}, "F 2p": {"electrons_per_atom": 5.5, "centre_eV": -4.36, "lower_mark_eV": -7.6, "upper_mark_eV": -2.4}}, "shares_within_0.3_eV_of_the_valence_band_top_percent": {"In 5s": 84, "F 2p": 14, "the rest": 1}, "shares_within_0.3_eV_of_the_conduction_band_bottom_percent": {"In 5p": 88, "F 2p": 2, "the rest": 9}, "shares_of_the_highest_filled_state_percent": {"In 5s": 80, "F 2p": 19, "the rest": 1}, "shares_of_the_lowest_empty_state_percent": {"In 5p": 88, "F 2p": 1, "the rest": 10}}, "ground_state": {"method": "r²SCAN", "program": "our DFT code", "energy_above_hull_meV_per_atom": 34, "magnetic_order": "none"}, "run_times": {"this_property": ["Our DFT code, r²SCAN single point with density of states (8 atoms, 6×6×6 k-mesh, 13×13×13 k-mesh for the density of states): 8 s on 16 vCPUs (AMD EPYC)."]}}